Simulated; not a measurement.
{"formula": "Pd8Ge2P", "space_group": "C2/m", "property": "plasma frequency and Fermi velocity", "method": {"name": "r²SCAN", "program": "The DFT code and BoltzTraP2 26.3.1", "known_error": "In our tests on 28 metals, its plasma frequencies missed the measured ones by 13% in the median and were mostly too high, most of all in the magnets Fe and FeSn, at 1.7 and 2.6 times the measured."}, "notes": ["BoltzTraP2 interpolated the bands from 1014 irreducible k-points. The sums over the Fermi surface are at 300 K, without spin–orbit coupling. The plasma frequency is Drude's, unscreened. All electrons are taken to have one mean free path λ, which isn't calculated. Correlations that make electrons heavier are left out."], "structure": {"cell": {"a": 14.897, "b": 4.111, "c": 5.59, "beta": 107.29}, "sites": [["Pd", "4i", 0.0925, 0, 0.4296], ["Pd", "4i", 0.1569, 0, 0.9647], ["Pd", "4i", 0.2908, 0, 0.6939], ["Pd", "4i", 0.4741, 0, 0.2165], ["Ge", "4i", 0.3197, 0, 0.2934], ["P", "2a", 0, 0, 0]], "relaxed_in": "r²SCAN", "starting_structure": "a calculated one from the Alexandria database"}, "values": {"plasma_frequency_eV": 4.39, "rms_fermi_velocity_1e5_m_per_s": 5.93, "resistivity_times_mean_free_path_1e-16_ohm_m2": 16.0, "lowest_plasma_frequency_eV": 3.38, "highest_plasma_frequency_eV": 5.32, "resistivity_times_mean_free_path_along_best_axis_1e-16_ohm_m2": 11.9, "resistivity_times_mean_free_path_along_worst_axis_1e-16_ohm_m2": 24.0}, "ground_state": {"method": "r²SCAN", "program": "dft", "energy_above_hull_meV_per_atom": 19, "magnetic_order": "none"}, "notes_on_the_results": {"notes": ["The plasma frequency is 5.32 eV along b, 4.24 at 2° from the normal to the ab plane and 3.38 at 2° from a, with a root mean square of 4.39. On their own k-mesh, these sums have 0.31 states per eV and atom at the Fermi level.", "The resistivity times λ is 11.9 × 10⁻¹⁶ Ω m² along b, 16.2 at 8° from the normal to the ab plane and 24.0 at 8° from a, with a harmonic mean of 16.0."]}, "run_times": {"this_property": ["r²SCAN single point with band energies, 5 runs (11 atoms, 315 k-points): from 13 s (bands at 137 k-points) to 32 s (bands at 320 k-points) on 16 vCPUs (AMD EPYC), summing to 2.0 min.", "BoltzTraP2, band interpolation and Boltzmann transport, 3 runs (11 atoms, 5 bands): from 6 s (137 irreducible k-points) to 8 s (1,014 irreducible k-points) on 4 vCPUs (Intel Xeon), summing to 20 s.", "Together these used 34 vCPU-minutes."]}}